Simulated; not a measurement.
{"formula": "Ba4Zr3TiO12", "space_group": "P4/mmm", "property": "vacancy", "of": {"defect": "Zr vacancy", "charge": 0}, "method": {"name": "r²SCAN supercell, relaxed in a fixed cell", "program": "dft", "known_error": "In 25 pure metals the vacancy's energy was 0.3 eV from the measured one on average and up to 1.1 eV off, and five vacancies other than O's in compounds with a gap were 0.2 to 1.1 eV too low; no alloy or metallic compound was checked, and of magnetic compounds only two oxides, whose O vacancies were 0.3 and 0.9 eV too high."}, "notes": ["Only the neutral defect was calculated, though in a crystal with a gap a charged one may cost less.", "An element's sites are numbered in the order in which the structure lists them.", "The remaining notes are on the crystal's structure and ground state.", "The gap in r²SCAN is typically 20 to 30% too narrow, by our tests."], "caution": "Some of these results are doubtful; see the notes after them.", "structure": {"cell": {"a": 4.165, "c": 16.566}, "sites": [["Ba", "2g", 0, 0, 0.1278], ["Ba", "2g", 0, 0, 0.3831], ["Zr", "1c", 0.5, 0.5, 0], ["Zr", "2h", 0.5, 0.5, 0.2546], ["Ti", "1d", 0.5, 0.5, 0.5], ["O", "2e", 0, 0.5, 0.5], ["O", "2f", 0, 0.5, 0], ["O", "2h", 0.5, 0.5, 0.1276], ["O", "2h", 0.5, 0.5, 0.3836], ["O", "4i", 0, 0.5, 0.2544]], "relaxed_in": "r²SCAN", "starting_structure": "a calculated one from the Materials Project"}, "values": {"formation_energy_with_its_atom_put_in_its_element_eV": null, "element_as": null, "change_of_net_moment_muB": null}, "ground_state": {"method": "r²SCAN", "program": "dft", "energy_above_hull_meV_per_atom": 12, "magnetic_order": "none"}, "notes_on_the_results": {"notes": ["Those differ slightly, which adds to the error of any difference between the runs, and can by itself fail a check.", "Its energy isn't settled. The crystal itself has a lower form, into which the defect lets it relax. With the atom put back, the supercell of 100 atoms relaxes to 9 meV per atom under the crystal, or 0.91 eV in all. There Ti has moved furthest, by 0.21 Å, and to within 0.1 Å the space group is Amm2. In a supercell of 100 atoms that repeats every 9.3 Å, the calculation gave 15.66 eV for the vacancy on Zr2, against ω-Zr (space group P6/mmm, lower in r²SCAN than its usual form). The vacancy is set against the supercell relaxed without it, which lies 0.91 eV under the undistorted crystal. A lone vacancy's energy in this crystal may be very different, so nothing here counts as a value. A learned potential (PET-OMat) finds the crystal itself ready to distort, as DFT does, so DFT started from the undistorted crystal. There was no general search for other minima, and one may be lower. 14 further starting structures for DFT had a new bond or two between the vacancy's anions, or one anion moved into the empty site. One of the first kind gave the lowest form. Its lead over the other forms may include the crystal's own gain."]}, "run_times": {"this_property": ["The learned potential PET-OMat, relaxations of a supercell with a vacancy (99 atoms, 2 defect positions): 73 s on 16 vCPUs (AMD EPYC).", "r²SCAN relaxation in a fixed cell, 16 runs (4 k-points): from 2.4 min (99 atoms, 14 steps) to 6.5 min (99 atoms, 16 steps) on 4 vCPUs, summing to 72 min.", "r²SCAN relaxation in a fixed cell, 3 runs (99 atoms, 4 k-points): from 83 s (18 steps) to 3.1 min (spin-polarised, 17 steps) on 16 vCPUs (AMD EPYC), summing to 6.1 min.", "r²SCAN single point, 10 runs: from 13 s (20 atoms, 60 k-points) to 4.2 min (99 atoms, 4 k-points, spin-polarised) on 4 vCPUs, summing to 23 min.", "r²SCAN single point, 23 runs (99 atoms): from 20 s to 85 s (both of those: 4 k-points, spin-polarised) on 16 vCPUs, summing to 17 min.", "r²SCAN single point, 8 runs (99 atoms): from 5 s to 5 s (both of those: 4 k-points, spin-polarised) on one H100 GPU, summing to 37 s.", "r²SCAN single point (99 atoms, 4 k-points, spin-polarised): 3.3 min on 16 vCPUs (AMD EPYC).", "Together these used 14 vCPU-hours and 37 s of an H100.", "Its runs, timed or not, include those on the perfect crystal, but not any shared ones behind its element's energy."]}}